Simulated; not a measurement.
{"formula": "KCuPuTe3", "space_group": "Cmcm", "property": "orbital make-up of the electronic states", "method": {"name": "r²SCAN+rVV10, with Löwdin's projections of the states", "program": "our DFT code", "known_error": "In our tests on 61 crystals, our DFT code and VASP agreed within 0.05 eV on a centre and 1 point on a share nine times in ten, but another choice of orbitals often changes a share by 10 to 60% of itself, and typically moves a centre by 0.1 eV, or by 0.3 for an early metal's d and 0.7 for a metal's p."}, "notes": ["Our DFT code projects the states on free atoms' orbitals, made orthogonal by Löwdin's method, and our own script averages over energy, so counts and shares are approximate.", "A shell's centre is the mean energy of the middle 80% of its filled states, over all its element's atoms, and its marks are the means around their 10% and 90% points. Its count includes its share of the bonds, so a formally empty shell has one too.", "Energies are from the valence-band top, and states are counted down to −12 eV, or −17 for K 3p, Pu 6d, Te 5s and Te 5p. A shell may have gaps between its marks, so its centre is a mean and needn't be a level. Weight in a distant band can pull a mark far out, and the centre too.", "In reality the 5f states of Pu are much changed by spin–orbit coupling and by correlation, which are left out, so their figures are only a rough guide.", "The shares of the highest filled and the lowest empty state are means over any states that are degenerate with them. Those within 0.3 eV can differ, since a flatter band nearby can outweigh that state.", "The rest of the states lies in shells that aren't named, such as most elements' outer s, or in no orbital, as between the atoms. Most metals' empty p shells aren't projected on, so their neighbours' counts and shares take in part of that weight.", "The d shell of Pu is wide enough to take in part of the neighbours' states, so its weight in the filled states can be too high.", "These states are calculated without spin–orbit coupling, which would split Te 5p, and could mix or swap the make-up of the band edges.", "The remaining notes are on the crystal's structure and ground state.", "A partly filled 5f shell has several states in r²SCAN, and a calculation can end in one that is up to 0.1 eV per atom above the lowest, with another gap and another ranking of the magnetic orders.", "The ground state's band edges weren't searched for again with spin–orbit coupling, so its gap with that may be too wide. The ground state's two gaps alone don't show whether spin–orbit coupling has inverted the bands.", "r²SCAN+rVV10 can choose the wrong magnetic order, or give one to a crystal that really has none."], "caution": "The crystal's structure or ground state is in some doubt; see the notes after the results.", "values": {"filled_shells": {"K 3p": {"electrons_per_atom": 6.0, "centre_eV": -13.96, "lower_mark_eV": -14.0, "upper_mark_eV": -13.9}, "Cu 3d": {"electrons_per_atom": 9.8, "centre_eV": -2.17, "lower_mark_eV": -3.0, "upper_mark_eV": -0.9}, "Pu 6d": {"electrons_per_atom": 2.5, "centre_eV": null, "lower_mark_eV": null, "upper_mark_eV": -0.9}, "Pu 5f": {"electrons_per_atom": 5.2, "centre_eV": -1.32, "lower_mark_eV": -2.1, "upper_mark_eV": -0.4}, "Te 5s": {"electrons_per_atom": 1.7, "centre_eV": -10.52, "lower_mark_eV": -11.1, "upper_mark_eV": -8.5}, "Te 5p": {"electrons_per_atom": 4.5, "centre_eV": -2.07, "lower_mark_eV": -3.7, "upper_mark_eV": -0.5}}, "shares_within_0.3_eV_of_the_valence_band_top_percent": {"Pu 5f": 44, "Te 5p": 39, "Cu 3d": 12, "Pu 6d": 3, "the rest": 2}, "shares_within_0.3_eV_of_the_conduction_band_bottom_percent": {"Pu 5f": 79, "Te 5p": 14, "Cu 3d": 3, "Pu 6d": 2, "the rest": 1}, "shares_of_the_highest_filled_state_percent": {"Te 5p": 62, "Cu 3d": 20, "Pu 5f": 17, "the rest": 1}, "shares_of_the_lowest_empty_state_percent": {"Pu 5f": 97, "Te 5p": 3}}, "structure": {"cell": {"a": 4.365, "b": 15.191, "c": 11.369}, "sites": [["K", "4c", 0, 0.2518, 0.25], ["Cu", "4c", 0, 0.5325, 0.25], ["Pu", "4a", 0, 0, 0], ["Te", "4c", 0, 0.9317, 0.25], ["Te", "8f", 0, 0.3682, 0.564]], "relaxed_in": "r²SCAN+rVV10", "starting_structure": "a calculated one from the Open Quantum Materials Database"}, "ground_state": {"method": "r²SCAN+rVV10", "program": "our DFT code", "energy_above_hull_meV_per_atom": 7, "magnetic_order": "antiferromagnetic"}, "notes_on_the_results": {"notes": ["Part of Pu 6d lies far down, among the s bands, which pull its lower mark down to −10.6 eV, and can pull its centre too, which comes out at −3.58 eV, so neither is given as a value.", "The highest energy at which K 3p holds most of the states is −13.91 eV, and the next band begins 2.30 eV above that.", "The remaining notes are on the crystal's structure and ground state.", "The ground state's moments on plutonium are the spins alone, without the orbital moments that spin–orbit coupling brings. The real moments on plutonium, and their order, may be quite different, or they may vanish.", "In r²SCAN+rVV10, a gap as narrow as this crystal's is often half the real one, or less."]}, "run_times": {"this_property": ["Our DFT code, r²SCAN+rVV10 single point with density of states (24 atoms, 63 k-points, 260-point k-mesh for the density of states, spin-polarised): 34 min on 16 vCPUs (Intel Xeon)."]}}